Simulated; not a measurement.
{"material": "amorphous Ge₃₄Se₄₃Te₂₃", "nominal_atomic_percent": {"Ge": 34.0, "Se": 43.0, "Te": 23.0}, "how_its_cells_were_made": "A learned potential (a NEP) cooled 6 melts of about 100 atoms (starting temperature 1200 K) at 0.7 K/ps, under 0.3 GPa, and another, PET-MAD, annealed them. VASP, in r²SCAN+rVV10 without spin, then relaxed each glass's atoms and volume at 0 K. The melts were cooled under a load, which was chosen to bring six trial glasses near their measured densities. So fast a quench leaves more disorder than a real glass has, and the composition may really crystallise or unmix.", "cell": "Number 3 of 6. One cell's values scatter about the glass's.", "atoms_in_the_cell": {"Ge": 34, "Se": 43, "Te": 23}, "structure": {"method": "A learned potential's quench, last relaxed in r²SCAN+rVV10 by our DFT code.", "cubic_cell_side_angstrom": 14.662, "positions_angstrom": {"Ge": [[4.03, 3.37, 2.11], [4.84, 11.71, 4.04], [11.12, 1.55, 6.41], [3.09, 10.92, 0.54], [12.55, 4.37, 11.13], [2.46, 8.73, 11.98], [11.83, 2.9, 0.43], [13.46, 12.29, 3.74], [1.85, 13.14, 2.88], [4.33, 3.78, 5.75], [1.98, 0.09, 10.05], [13.64, 8.73, 7.96], [9.09, 9.36, 14.25], [4.68, 5.57, 11.31], [4.67, 6.26, 5.28], [12.0, 1.74, 9.88], [12.17, 3.77, 3.83], [10.98, 6.47, 13.21], [1.21, 11.14, 9.65], [9.71, 0.81, 3.02], [0.8, 9.9, 0.64], [6.37, 9.6, 5.99], [9.12, 14.49, 14.3], [6.78, 2.06, 1.25], [1.91, 6.23, 2.88], [10.68, 10.76, 6.8], [11.66, 10.22, 1.5], [4.94, 3.9, 9.47], [7.96, 12.26, 12.36], [7.79, 2.83, 7.58], [7.9, 11.77, 8.69], [1.44, 7.24, 6.58], [12.02, 6.95, 2.49], [7.26, 6.68, 12.77]], "Se": [[6.08, 4.65, 13.04], [11.35, 0.13, 8.3], [5.89, 7.64, 11.06], [4.09, 10.28, 5.81], [3.76, 7.29, 7.23], [11.42, 8.75, 14.04], [7.62, 7.62, 0.29], [2.34, 4.66, 1.11], [1.11, 5.43, 4.99], [9.3, 6.71, 11.55], [4.93, 10.51, 1.99], [8.38, 9.95, 12.11], [0.18, 14.54, 8.43], [10.81, 14.26, 1.32], [9.44, 11.08, 1.16], [12.92, 6.57, 11.85], [3.06, 2.56, 4.13], [7.15, 13.1, 14.44], [9.95, 3.16, 3.06], [13.15, 2.32, 5.46], [11.4, 8.44, 7.42], [0.12, 6.69, 8.49], [6.95, 4.82, 8.55], [7.39, 0.3, 2.76], [10.47, 14.4, 4.96], [13.66, 10.29, 9.77], [4.54, 1.6, 0.61], [9.95, 3.55, 6.86], [7.37, 9.52, 8.1], [0.41, 9.39, 6.17], [2.42, 13.2, 0.53], [3.86, 13.83, 4.06], [13.61, 3.77, 1.99], [10.38, 4.98, 0.17], [2.82, 9.41, 9.69], [11.83, 5.93, 4.7], [0.1, 14.49, 3.57], [10.18, 11.59, 9.2], [8.35, 2.07, 14.13], [3.96, 7.3, 3.25], [0.41, 9.51, 12.86], [1.07, 11.0, 3.49], [11.89, 9.2, 3.56]], "Te": [[1.53, 12.73, 11.65], [7.33, 13.59, 6.89], [4.42, 9.81, 13.3], [5.28, 1.54, 10.58], [2.49, 2.16, 11.46], [13.55, 3.59, 8.9], [6.33, 2.17, 5.59], [1.59, 12.67, 7.42], [7.89, 0.85, 9.25], [6.18, 12.47, 10.55], [7.07, 7.24, 5.11], [3.9, 14.15, 8.43], [13.86, 3.06, 13.08], [0.13, 7.41, 1.33], [2.28, 6.14, 12.02], [13.08, 12.03, 6.47], [13.48, 11.66, 0.38], [6.39, 4.44, 2.26], [7.44, 11.63, 4.63], [10.19, 13.57, 12.13], [10.2, 3.28, 10.98], [13.34, 0.61, 11.91], [2.88, 3.59, 7.89]]}}, "density": {"method": "The volume that VASP's r²SCAN+rVV10 gave after the learned potential's quench.", "known_error": "It was about 4% under the measured density in 32 chalcogenide glasses and films.", "g_per_cm3": 4.64}, "thermal_conductivity": {"method": "Calculated by the harmonic theory of Allen and Feldman, in r²SCAN+rVV10 without spin, by our plane-wave PAW DFT code. That relaxed the cell's atoms again at its volume, to 0.003 eV/Å, and found its force constants by perturbation theory, at 300 eV and Γ. They were interpolated to 4×4×4 wavevectors, with the long-ranged forces of the Born charges. A mode's diffusivity sums its couplings to the others by the heat flux, and we gave that sum's delta function a Gaussian's standard deviation of 0.37 meV, which is four spacings of the lower half of the modes. The modes have Bose–Einstein statistics, and the structure is frozen at every temperature. Anharmonicity, the long free paths of sound waves, any electrons' heat and a film's interfaces are left out.", "known_error": "It usually reads low, and it failed its check on changes. For about 35 chalcogenide glasses and films at room temperature, it gave a median of about 0.75 of the measured value, and 0.6 to 1.15 for eight in ten. Most bulk selenides read about 0.7, as did Ge₂Sb₂Te₅, the best-measured film, while one laboratory's films and two Te-rich glasses mostly read high. It followed the changes among bulk Ge–Ga–Se glasses, but among like tellurides it did worse than assuming none. Other temperatures are unchecked, and many such glasses soften or crystallise below 600 K.", "at_300_k_w_per_m_k": 0.137, "along_x_y_and_z_at_300_k_w_per_m_k": [0.126, 0.14, 0.145], "by_temperature_w_per_m_k": {"100 K": 0.124, "150 K": 0.131, "200 K": 0.134, "250 K": 0.136, "300 K": 0.137, "400 K": 0.138, "500 K": 0.138, "600 K": 0.139}}, "dielectric_response": {"method": "Perturbation theory in r²SCAN+rVV10 by our DFT code, on one shifted k-point, with the ions' part from the harmonic modes at Γ. One soft mode can dominate that part in a cell.", "known_error": "These weren't checked against measurements, and defect levels in a quenched cell's gap can inflate them. In 99 chalcogenide cells the electronic constant was a median 6% above that of a method in VASP, and the static one 9%. In this cell, the program warned that the k-points may be too few for this response.", "electronic_dielectric_constant": 8.7, "static_dielectric_constant": 15.2, "mean_born_charges_e": {"Ge": 2.25, "Se": -1.43, "Te": -0.65}}, "run_times": ["r²SCAN+rVV10 relaxation, perturbation theory with a field and Allen–Feldman sums in our DFT code (100 atoms): 1,320 s on 16 vCPUs (AMD EPYC)."]}